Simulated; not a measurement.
{"formula": "Sr3Al2As4", "space_group": "C2/c", "property": "pair of antisites", "of": {"defect": "Al and Sr on each other's sites", "charge": 0}, "method": {"name": "r²SCAN+rVV10 supercell, relaxed in a fixed cell", "program": "dft", "known_error": "It wasn't checked against measurement; in our tests larger cells changed it by up to 0.52 eV, and may change it by more where the two atoms aren't neighbours or leave their sites."}, "notes": ["Two nearby atoms of unlike elements, from among Al, As and Sr, were exchanged in a supercell of 72 atoms that repeats every 12.5 Å, and all atoms were relaxed in the fixed cell.", "Only the neutral defect was calculated, though in a crystal with a gap a charged one may cost less.", "An element's sites are numbered in the order in which the structure lists them.", "The remaining notes are on the crystal's structure and ground state.", "The gap in r²SCAN+rVV10 is typically 20 to 30% too narrow, by our tests."], "structure": {"cell": {"a": 13.5, "b": 10.442, "c": 6.806, "beta": 90.48}, "sites": [["Sr", "4e", 0, 0.0982, 0.25], ["Sr", "8f", 0.1221, 0.3704, 0.5381], ["Al", "8f", 0.205, 0.1234, 0.9189], ["As", "8f", 0.116, 0.3245, 0.0245], ["As", "8f", 0.159, 0.0822, 0.5741]], "relaxed_in": "r²SCAN+rVV10", "starting_structure": "a calculated one from the Materials Project"}, "values": {"energy_to_exchange_two_nearby_atoms_eV": 3.47}, "ground_state": {"method": "r²SCAN+rVV10", "program": "dft", "energy_above_hull_meV_per_atom": 0, "magnetic_order": "none"}, "notes_on_the_results": {"notes": ["The cheapest pair that stays exchanged is Al–Sr1 (3.59 Å), whose exchange takes 3.47 eV.", "The mean distance to the atoms that were nearest to each site goes from 2.49 to 2.89 Å with Sr on Al's site (4 As) and from 3.13 to 3.15 Å with Al on Sr1's site (6 As, which end at 2.44 to 4.41 Å). Those atoms are each site's nearest before the swap, and needn't be so afterwards. The distances that shorten by 0.4 Å or more, to under 3.6 Å, are 2 Al–As from 3.10 to 2.44 Å and 1 Al–Al from 3.78 to 3.17 Å. In all, 1 Al and 1 As move by 0.8 to 0.9 Å.", "The crystal's gap in r²SCAN+rVV10 is 1.48 eV, and the swap leaves 2.0 empty states in it, about 1.0 eV above the valence band.", "A learned potential (PET-OMat) gave DFT its first guesses. It also pushed the atoms around this pair to look for other minima, and the lowest that it reached in that way led DFT to the same energy as another starting structure. Also relaxed: Al–Sr2 (3.54 Å), 0.39 eV higher; Al–Sr1 (3.78 Å), 0.43 eV higher; Al–Sr2 (3.82 Å) from its first guess, 0.64 eV higher; Al–Sr2 (3.90 Å), 0.67 eV higher; Al–Sr2 (3.82 Å) from a pushed guess, 0.69 eV higher; As1–Sr2 (3.19 Å), 3.39 eV higher; As2–Sr1 (5.80 Å) from a pushed guess, 3.59 eV higher; As1–Sr2 (5.03 Å), 4.86 eV higher; As1–Sr1 (5.04 Å), 5.12 eV higher; As2–Sr1 (5.80 Å) from its first guess, 5.33 eV higher; As1–Sr2 (5.62 Å), 5.48 eV higher; As2–Sr1 (5.10 Å), 5.54 eV higher. As1–Sr2 (3.53 Å), As1–Sr2 (3.27 Å), As2–Sr2 (3.10 Å), As2–Sr2 (3.06 Å), As1–Sr2 (3.35 Å), As2–Sr1 (3.10 Å), As1–Sr1 (3.23 Å) and As2–Sr1 (3.07 Å) don't count, since on relaxing one of the two atoms goes back to its own site. As2–Sr1 (5.80 Å), which is much dearer, fails a check, so its own energy is unsure. One Sr lies 7.2 Å away, about as far as the supercell reaches, yet its bond to one As, which is 4.0 Å from the defect, goes from 3.53 to 3.14 Å. So the distortion may be that of the defect and its copies together, and a lone one's may differ. Further pairs were relaxed only with that potential, which puts Al–As1 (2.53 Å), Al–As2 (2.47 Å), Al–As2 (2.46 Å) and As1–Sr1 (5.58 Å) higher, though it can misrank them, but can't rule out Al–As1 (2.50 Å), As1–Sr2 (5.43 Å) and As2–Sr2 (4.52 Å)."]}, "run_times": {"this_property": ["The learned potential PET-OMat, relaxations of a supercell with an antisite pair, 2 runs (72 atoms): 1.8 min (8 defect positions) and 2.0 min (18 defect positions) on 16 vCPUs.", "r²SCAN+rVV10 relaxation in a fixed cell, 29 runs (72 atoms, 3 k-points): from 23 s (5 steps) to 5.9 min (36 steps) on 16 vCPUs, summing to 56 min.", "r²SCAN+rVV10 single point, 48 runs (72 atoms): from 26 s to 2.0 min (both of those: 3 k-points, spin-polarised) on 16 vCPUs, summing to 51 min.", "r²SCAN+rVV10 single point, 2 runs (18 atoms): 12 s (12 k-points) and 19 s (32 k-points) on 4 vCPUs (Intel Xeon).", "Together these used 29 vCPU-hours.", "Its runs, timed or not, include those on the perfect crystal."]}}